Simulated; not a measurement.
{"formula": "Sc3Ir2CuAl3", "space_group": "P-62m", "property": "optical response and colour of a metal", "method": {"name": "r²SCAN", "program": "dft", "known_error": "In our tests on 21 metals, its reflectance near 633 nm missed the measured one by 4 percentage points in the median, but by 19 to 28 in copper, TiN and AuAl₂, and in an earlier test by 38 in VN."}, "notes": ["The spectrum is that of independent particles, without local fields or spin–orbit coupling. The free electrons' damping isn't calculated, but taken as 0.1 eV. The transitions between bands are smeared by 0.1 eV, and their lifetimes, which would smooth peaks and dips, are left out.", "A reflectance is a flat surface's at normal incidence, and the colour is that of its mirror reflection in daylight. They and ε are means over polarisations. The film is free-standing and has that mean ε, and the sunlight is AM1.5G. The sphere is far smaller than the wavelength, and a value for a range is a mean over photon energy. The dip is the lowest clear local minimum from 390 to 750 nm, and its place is only rough.", "The lowest plasmon is taken as the first energy at which ε₁ rises through zero with an ε₂ under 2, or under 5 if that zero is sharp. The strongest peak of energy loss can lie far higher. Over 8 eV ε₁ often grazes zero, so the plasmon can be many eV wide, and another zero could have counted. Its energy hasn't been tested against measurement."], "structure": {"cell": {"a": 6.892, "c": 3.662}, "sites": [["Sc", "3f", 0.4108, 0, 0], ["Ir", "2d", "1/3", "2/3", 0.5], ["Cu", "1a", 0, 0, 0], ["Al", "3g", 0.7517, 0, 0.5]], "relaxed_in": "r²SCAN", "starting_structure": "a calculated one from the Open Quantum Materials Database"}, "values": {"unscreened_plasma_energy_of_free_electrons_eV": 4.59, "least_unscreened_plasma_energy_over_polarisations_eV": 3.23, "polarisation_of_plasmon_and_onset": "along c", "lowest_plasmon_eV": 15.5, "interband_onset_eV": null, "reflectance_percent": {"450 nm": 58, "550 nm": 53, "633 nm": 60, "650 nm": 60}, "permittivity_at_633_nm": {"ε1": -5.2, "ε2": 24}, "dip_in_reflectance": {"wavelength_nm": 520, "reflectance_percent": 52}, "interband_ε2": {"0.5 eV": 49, "0.75 eV": 42, "1 eV": 42, "1.25 eV": 28, "1.5 eV": 22, "2 eV": 22, "3 eV": 14, "5 eV": 6.8}, "plasmonic_quality_−ε1/ε2_at_633_nm": 0.22, "colour_CIELAB": {"L*": 79, "a*": 5, "b*": -1, "C*": 6}, "sunlight_absorbed_by_an_opaque_piece_percent": 37, "daylight_through_a_10_nm_film_percent": 23, "width_of_hyperbolic_range_eV": 0.0, "absorption_of_a_small_sphere_in_water_um2_per_um3": {"400 to 700 nm": 15, "700 to 1350 nm": 5.3}, "mean_interband_ε2_from_800_to_2500_nm": 36}, "ground_state": {"method": "r²SCAN", "program": "dft", "energy_above_hull_meV_per_atom": 94, "magnetic_order": "none"}, "notes_on_the_results": {"notes": ["The free electrons' plasma energy is 4.59 eV (3.2 across c and 6.5 along c). The plasmon is given for light polarised along c, where the crystal conducts best. That polarisation's ε₁ first rises through zero at 2.27 eV, but with an ε₂ of 15 that is too damped to count as a plasmon. The lowest zero that is sharp, or has little loss, is the plasmon at 15.50 eV.", "For light polarised along c, the ε₂ of the transitions between bands is already over 1 at 0.3 eV, the lowest energy that is looked at, so no onset is given. A clear window, in which it stays under 1 just above the plasmon, is looked for only where the plasmon lies under 5 eV.", "At 633 nm, depending on the polarisation, it reflects 63% across c and 54% along c, a contrast of 9 points.", "The absorption of a small sphere of it in water has no strong, clear peak between 0.5 and 5 eV, but rises to 79 μm² per μm³ by 5 eV. The sphere's plasmon needs ε₁ near −3.5 and a small ε₂.", "From 2.27 eV to 2.63 eV, ε₁ is negative for one polarisation and positive for another, and that is the widest of several such stretches. But to count as hyperbolic it has to be larger in size than ε₂ in both, and no such range is 0.05 eV wide. Within that stretch it comes nearest at 2.50 eV, where ε is −3.1 + 21i across c and 2.7 + 18i along c."]}, "run_times": {"this_property": ["r²SCAN single point with independent-particle optics (9 atoms, 588 k-points, 122 bands, k·p interpolation between the k-points): 2.3 min on 4 vCPUs (Intel Xeon)."]}}